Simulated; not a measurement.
{"formula": "Sr2SiTe2Se2", "space_group": "P2_1/m", "property": "effective masses", "method": {"name": "r²SCAN+rVV10 without spin–orbit coupling or phonons, as the bare bands' conductivity masses, averaged over each edge's carriers at 300 K", "program": "The DFT code and BoltzTraP2 26.3.1", "known_error": "In our tests against HSE06 with spin–orbit coupling, r²SCAN's mean masses were 8% off for the electrons of 12 semiconductors and 13% off for the holes of nine, which were mostly too light."}, "notes": ["A carrier's mass is the harmonic mean over directions.", "The distance to the next band is the least at one k-point, among the states within 0.1 eV of the edge.", "Spin–orbit coupling on its heavy atoms can change the masses markedly.", "Coordinates of k are in the reciprocal axes of the conventional cell.", "The remaining notes are on the crystal's structure and ground state.", "The gap in r²SCAN+rVV10 is typically 20 to 30% too narrow, by our tests."], "values": {"electron_mass_mₑ": 0.44, "electron_masses_by_direction_mₑ": {"along c": 0.19, "along b": 1.1, "normal to the bc plane": 1.6}, "electron_density_of_states_mass_mₑ": 0.68, "effective_density_of_conduction_states_at_300_K_per_cm3": 1.4e+19, "conduction_bottom_at": "zone-boundary point k = (0.5, 0, 0)", "distance_to_the_next_conduction_band_eV": 0.25, "hole_mass_mₑ": 0.52, "hole_masses_by_direction_mₑ": {"along b": 0.28, "at 7° from c": 0.84, "at 7° from the normal to the bc plane": 0.95}, "hole_density_of_states_mass_mₑ": 0.56, "effective_density_of_valence_states_at_300_K_per_cm3": 1.1e+19, "valence_top_at": "Γ", "distance_to_the_next_valence_band_eV": 0.62}, "structure": {"cell": {"a": 7.269, "b": 7.02, "c": 8.689, "beta": 107.37}, "sites": [["Sr", "2e", 0.2194, 0.25, 0.0527], ["Sr", "2e", 0.2267, 0.25, 0.5581], ["Si", "2e", 0.7797, 0.25, 0.6942], ["Te", "2e", 0.6016, 0.25, 0.9002], ["Te", "2e", 0.6013, 0.25, 0.4008], ["Se", "4f", 0.0119, 0.4998, 0.2525]], "relaxed_in": "r²SCAN+rVV10", "starting_structure": "a calculated one, made by putting other elements into a structure from the Materials Project or the Crystallography Open Database and relaxing it with the learned potential PET-OMat"}, "ground_state": {"method": "r²SCAN+rVV10", "program": "dft", "energy_above_hull_meV_per_atom": 0, "magnetic_order": "none"}, "run_times": {"this_property": ["r²SCAN+rVV10 single point with band energies, 6 runs (14 atoms, 24 k-points): from 11 s (bands at 40 k-points) to 27 s (bands at 263 k-points) on 16 vCPUs (AMD EPYC), summing to 2.2 min.", "BoltzTraP2, band interpolation and Boltzmann transport (14 atoms, 3 bands, 714 irreducible k-points): 16 s on 4 vCPUs (Intel Xeon).", "Together these used 36 vCPU-minutes."]}}